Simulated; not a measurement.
{"formula": "Fe3AlGe", "space_group": "R-3m", "property": "Bader charges", "method": {"name": "r²SCAN, with Bader's analysis of the density", "program": "our DFT code", "known_error": "In our tests on over 100 crystals, our DFT code's and VASP's mean charges of an element differed by 0.01 e in the median, and by about 0.3 e at most, in perchlorates, where our DFT code's match a calculation with all the electrons."}, "notes": ["A Bader charge is not an oxidation state: in a salt it's usually smaller, and in an alloy it also counts how the atoms share the space.", "Our own script averages the atoms' charges, and gives any maximum of the density on a bond between two like atoms of a non-metal or metalloid to those atoms.", "Electrons between the atoms, as in an electride, count as an atom's unless the density has a maximum there.", "The remaining notes are on the crystal's structure and ground state.", "r²SCAN puts the magnetic metals Cr, Fe and Co too low in energy beside many of their compounds, so one that has been made can seem unstable, most of all where that element is among its competing phases.", "r²SCAN can give a metal moments that are too large, or that the real one lacks, and can choose the wrong order."], "values": {"mean_charges_e": {"Fe": -0.42, "Al": 1.45, "Ge": -0.2}, "mean_basin_volumes_Å3": {"Fe": 13.8, "Al": 9.4, "Ge": 17.6}}, "structure": {"cell": {"a": 5.037, "c": 18.687}, "sites": [["Fe", "18h", 0.1659, 0.8341, 0.4417], ["Al", "6c", 0, 0, 0.1086], ["Ge", "6c", 0, 0, 0.3317]], "relaxed_in": "r²SCAN", "starting_structure": "a calculated one from the Alexandria database"}, "ground_state": {"method": "r²SCAN", "program": "our DFT code", "energy_above_hull_meV_per_atom": 86, "magnetic_order": "antiferromagnetic"}, "run_times": {"this_property": ["Our DFT code, r²SCAN single point with Bader charges (20 atoms, 400 k-points, spin-polarised): 34 s on 16 vCPUs (AMD EPYC)."]}}